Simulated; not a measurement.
{"formula": "Sc2Co3Ir", "space_group": "R-3m", "property": "surface energy and work function", "of": {"face": "(1 0 -1 1)", "terminations": ["Co, with Sc at 0.47 Å beneath it as cut", "Sc, with Co2Ir at 1.51 Å beneath it as cut"]}, "method": {"name": "r²SCAN on a slab", "program": "dft", "known_error": "In our r²SCAN tests on four faces of Fe and Ni, work functions were 0.25 to 1.0 eV too low, and Fe's mean surface energy matched measurement; other magnets' are untested."}, "notes": ["The slab was started in the crystal's magnetic order, and no other was tried at the face.", "The surface stress is rough: in our test on one face of a metal, it went from 0.8 to 1.9 N/m with the mesh and the thickness.", "The moments are sizes, for each element's outermost atoms, however deep those lie. Each is within a sphere whose radius is about 0.4 of its atom's shortest bond, so a change in that bond at the face changes the value by that alone.", "The cut breaks 31.8 Sc–Co (2.85 to 3.14 Å), 13.6 Sc–Sc (3.05 to 3.09 Å), 9.1 Co–Co (2.40 Å), 9.1 Sc–Ir (2.84 Å) and 4.5 Co–Ir (2.59 Å) bonds per nm², for the two new faces together.", "The slab's two sides differ, so its energy and stress are their means, and any pair of numbers is in the order of the terminations.", "The slab is bare and stoichiometric. A learned potential (PET-OMat) chose its cut and starting positions, from which r²SCAN relaxed it, with its middle held. A reconstruction may have been missed, and no other thickness was tried.", "The values leave out spin–orbit coupling.", "The remaining notes are on the crystal's structure and ground state.", "r²SCAN puts the magnetic metals Cr, Fe and Co too low in energy beside many of their compounds, so one that has been made can seem unstable, most of all where that element is among its competing phases.", "r²SCAN can give a metal moments that are too large, or that the real one lacks, and can choose the wrong order."], "structure": {"cell": {"a": 4.797, "c": 13.105}, "sites": [["Sc", "6c", 0, 0, 0.382], ["Co", "9d", 0.5, 0, 0.5], ["Ir", "3a", 0, 0, 0]], "relaxed_in": "r²SCAN", "starting_structure": "a calculated one from the Alexandria database", "slab": {"atoms": 18, "thickness_A": 11.9, "surface_cell": {"a": 4.8, "b": 5.17, "gamma": 117.6}}}, "values": {"mean_surface_energy_J_per_m2": 2.13, "work_function_eV": [3.45, 2.58], "mean_tensile_surface_stress_averaged_over_directions_N_per_m": 3.2, "outer_atoms_move_out_from_slab_middle_A": [{"Co": -0.12}, {"Sc": -0.15}], "moment_within_spheres_of_topmost_atoms_μB": [{"Co": 1.99}, {"Co": 1.88}], "their_moment_within_spheres_in_the_crystal_μB": [{"Co": 1.74}, {"Co": 1.74}]}, "ground_state": {"method": "r²SCAN", "program": "dft", "energy_above_hull_meV_per_atom": 18, "magnetic_order": "ferromagnetic"}, "notes_on_the_results": {"notes": ["Another cut of this face gives 2.12 J/m²."]}, "run_times": {"this_property": ["The learned potential PET-OMat, first guess at the structure, which DFT may not use (6 atoms): 8 s on 4 vCPUs (AMD EPYC).", "The learned potential PET-OMat, screening and relaxations of candidate slabs, 4 runs (at most 96 atoms): from 30 s (1 face) to 3.0 min (12 faces) on 16 vCPUs (AMD EPYC), summing to 4.6 min.", "r²SCAN relaxation in a fixed cell, 7 runs (spin-polarised, cell with vacuum): from 30 s (18 atoms, 64 k-points, 5 steps) to 8.1 min (36 atoms, 35 k-points, 9 steps) on 16 vCPUs, summing to 24 min.", "r²SCAN single point, 13 runs (spin-polarised): from 55 s (6 atoms, 2,508 k-points) to 5.4 min (36 atoms, 72 k-points, cell with vacuum) on 16 vCPUs, summing to 38 min.", "Together these used 18 vCPU-hours.", "These runs were for 7 cuts of its faces together."]}}